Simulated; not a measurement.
{"formula": "BaUO3", "space_group": "Imma", "property": "band gap", "method": {"name": "HSE06, without phonons or spin–orbit coupling", "program": "dft", "known_error": "We have no test on such magnets, and in our tests on four magnetic dioxides of actinides HSE06 missed the measured gap by 0.3 eV on average."}, "notes": ["Whether the gap is direct is judged in the zone of the magnetic cell, which is twice as large as the crystal's primitive cell and folds its bands.", "Spin–orbit coupling, which is left out, splits a partly filled f shell, and may change this gap markedly.", "The remaining notes are on the crystal's structure and ground state.", "The ground state's moments on uranium are the spins alone, without the orbital moments that spin–orbit coupling brings. The real moments on uranium, and their order, may be quite different, or they may vanish.", "r²SCAN+U can choose the wrong magnetic order, or give one to a crystal that really has none."], "values": {"band_gap_eV": 2.69, "gap_type": "indirect", "least_direct_gap_eV": 2.74, "band_gap_with_spin_orbit_eV": null, "sizes_of_the_largest_moments_within_atomic_spheres_μB": {"U": 1.67}}, "structure": {"cell": {"a": 6.236, "b": 8.8, "c": 6.323}, "sites": [["Ba", "4e", 0, 0.25, 0.488], ["U", "4a", 0, 0, 0], ["O", "4e", 0, 0.25, 0.9158], ["O", "8g", 0.25, 0.0503, 0.25]], "relaxed_in": "r²SCAN+U (U = 1 eV on uranium)", "starting_structure": "a calculated one from the Alexandria database"}, "ground_state": {"method": "r²SCAN+U", "program": "dft", "energy_above_hull_meV_per_atom": 0, "band_gap_eV": 1.5, "band_gap_with_spin_orbit_eV": 1.3, "magnetic_order": "antiferromagnetic"}, "notes_on_the_results": {"notes": ["HSE06 with spin–orbit coupling isn't set up here for magnets. The change that the coupling makes in r²SCAN+U would leave a gap of 2.49 eV, but what it does to this partly filled shell there needn't hold in HSE06."]}, "run_times": {"this_property": ["HSE06 single point with band energies, 2 runs (20 atoms, 24 k-points, bands at 4 k-points, spin-polarised): 8.7 to 10 min each on 16 vCPUs (Intel Xeon).", "PBEsol+U single point, 2 runs (20 atoms, 8 k-points, spin-polarised): 31 to 43 s each on 4 vCPUs (Intel Xeon).", "PBEsol+U search for the lowest filling of the orbitals (20 atoms, 8 k-points, spin-polarised, light settings): 1.7 min on 4 vCPUs (Intel Xeon).", "Together these used 5.2 vCPU-hours."]}}